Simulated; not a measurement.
{"series": "Capture at the (0/-1) level of Ta on a cation's site, in several hosts", "what_changes": "the host", "about": "These values are gathered from the members' own records, and the series may have further members that aren't given here. A pair of members is compared in the methods that have both. The methods disagree on it if two put it in opposite orders, each by more than any stated margin, and it's otherwise too close to tell if one is within that margin. Signs are counted likewise. A percentage is null where the mean size is within the margin. Agreement between methods doesn't show that they're right.", "quantities": [{"quantity": "the level above the valence band, in eV", "methods_and_checks": ["DFT, in supercells of 120 to 224 sites, with the screened hybrid HSE06, r²SCAN with 1/ε∞ of exact exchange (DD-r²SCAN), the middle-range hybrid HISS and plain r²SCAN. Each has its own band edges and its own curves, along the line between the two charges' minima. A small v is a vacancy. HSE06's levels passed their lab check, missing 55 measured ones, mostly in Si, Ge and GaN, by 0.13 eV on average (10% of the gap), while HISS's and r²SCAN's failed it. HSE06's differences within a host missed by 0.14 eV, nearly their own mean size, its only three in oxides were about 0.4 eV too shallow, and no gate oxide or silicon nitride was checked."], "members": [{"member": "Ta_Ga in zinc-blende GaP", "note": "Its own record has further notes.", "HSE06": 2.19, "DD-r²SCAN": 2.22, "HISS": 2.54, "r²SCAN": 1.82}, {"member": "Ta_Al in wurtzite AlN", "note": "Its own record has further notes.", "HSE06": 5.22, "DD-r²SCAN": 5.68, "HISS": 5.75, "r²SCAN": 4.61}, {"member": "Ta_Hf in Hf₀.₅Zr₀.₅O₂ in hafnia's polar orthorhombic form, with Hf and Zr in alternate (001) planes", "HSE06": 5.09, "DD-r²SCAN": 5.42, "HISS": 5.75, "r²SCAN": 4.22}, {"member": "Ta_Hf in monoclinic HfO₂", "HSE06": 5.19, "DD-r²SCAN": 5.59, "HISS": 5.85, "r²SCAN": 4.34}, {"member": "Ta_Si in β-Si₃N₄", "note": "Its own record has further notes.", "HSE06": 4.31, "DD-r²SCAN": 4.99, "HISS": 5.0, "r²SCAN": 3.68}, {"member": "Ta_Hf in polar orthorhombic HfO₂", "HSE06": 5.17, "DD-r²SCAN": 5.51, "HISS": 5.82, "r²SCAN": 4.31}, {"member": "Ta_Al in α-Al₂O₃", "HSE06": 6.75, "DD-r²SCAN": 7.81, "HISS": 7.48, "r²SCAN": 5.97}], "agreement": {"margin": 0.03, "all methods": {"on_each_member's_sign": {"agree": 7, "disagree": 0}, "on_each_pair's_order": {"agree": 17, "disagree": 2, "too_close_to_tell": 2}}, "DD-r²SCAN against HSE06": {"on_each_member's_sign": {"agree": 7, "disagree": 0}, "on_each_pair's_order": {"agree": 19, "disagree": 0, "too_close_to_tell": 2}, "mean_difference": 0.471, "mean_absolute_difference_as_percent_of_the_mean_size": 9.7, "mean_absolute_difference_in_changes_between_members_as_percent_of_their_mean_size": 25.1}, "HISS against HSE06": {"on_each_member's_sign": {"agree": 7, "disagree": 0}, "on_each_pair's_order": {"agree": 17, "disagree": 1, "too_close_to_tell": 3}, "mean_difference": 0.61, "mean_absolute_difference_as_percent_of_the_mean_size": 12.6, "mean_absolute_difference_in_changes_between_members_as_percent_of_their_mean_size": 9.4}, "r²SCAN against HSE06": {"on_each_member's_sign": {"agree": 7, "disagree": 0}, "on_each_pair's_order": {"agree": 19, "disagree": 0, "too_close_to_tell": 2}, "mean_difference": -0.71, "mean_absolute_difference_as_percent_of_the_mean_size": 14.7, "mean_absolute_difference_in_changes_between_members_as_percent_of_their_mean_size": 14.2}}}, {"quantity": "the mean of the two charges' relaxation energies, in eV", "methods_and_checks": ["DFT, in supercells of 120 to 224 sites, with the screened hybrid HSE06, r²SCAN with 1/ε∞ of exact exchange (DD-r²SCAN), the middle-range hybrid HISS and plain r²SCAN. Each has its own band edges and its own curves, along the line between the two charges' minima. A small v is a vacancy. These missed their lab check: 20 in HSE06, mostly in GaN, were too large by 0.17 eV on average (53% of their mean), as an offset and not a factor, though changes within a host were good to 28%."], "members": [{"member": "Ta_Ga in zinc-blende GaP", "note": "Its own record has further notes.", "HSE06": 0.08, "DD-r²SCAN": 0.08, "HISS": 0.08, "r²SCAN": 0.07}, {"member": "Ta_Al in wurtzite AlN", "note": "Its own record has further notes.", "HSE06": 0.95, "DD-r²SCAN": 1.09, "HISS": 1.08, "r²SCAN": 1.0}, {"member": "Ta_Hf in Hf₀.₅Zr₀.₅O₂ in hafnia's polar orthorhombic form, with Hf and Zr in alternate (001) planes", "note": "r²SCAN's rests on an extended curve.", "HSE06": 0.78, "DD-r²SCAN": 0.84, "HISS": 0.91, "r²SCAN": 0.64}, {"member": "Ta_Hf in monoclinic HfO₂", "note": "r²SCAN's rests on an extended curve.", "HSE06": 0.79, "DD-r²SCAN": 0.87, "HISS": 0.91, "r²SCAN": 0.67}, {"member": "Ta_Si in β-Si₃N₄", "note": "Its own record has further notes.", "HSE06": 1.1, "DD-r²SCAN": 1.15, "HISS": 1.13, "r²SCAN": 1.09}, {"member": "Ta_Hf in polar orthorhombic HfO₂", "HSE06": 0.84, "DD-r²SCAN": 0.9, "HISS": 0.94, "r²SCAN": 0.73}, {"member": "Ta_Al in α-Al₂O₃", "HSE06": 1.1, "DD-r²SCAN": 1.13, "HISS": 1.15, "r²SCAN": 1.07}], "agreement": {"margin": 0.03, "all methods": {"on_each_member's_sign": {"agree": 7, "disagree": 0}, "on_each_pair's_order": {"agree": 17, "disagree": 0, "too_close_to_tell": 4}}, "DD-r²SCAN against HSE06": {"on_each_member's_sign": {"agree": 7, "disagree": 0}, "on_each_pair's_order": {"agree": 18, "disagree": 0, "too_close_to_tell": 3}, "mean_difference": 0.06, "mean_absolute_difference_as_percent_of_the_mean_size": 7.4, "mean_absolute_difference_in_changes_between_members_as_percent_of_their_mean_size": 13.7}, "HISS against HSE06": {"on_each_member's_sign": {"agree": 7, "disagree": 0}, "on_each_pair's_order": {"agree": 17, "disagree": 0, "too_close_to_tell": 4}, "mean_difference": 0.08, "mean_absolute_difference_as_percent_of_the_mean_size": 9.9, "mean_absolute_difference_in_changes_between_members_as_percent_of_their_mean_size": 17.1}, "r²SCAN against HSE06": {"on_each_member's_sign": {"agree": 7, "disagree": 0}, "on_each_pair's_order": {"agree": 19, "disagree": 0, "too_close_to_tell": 2}, "mean_difference": -0.0529, "mean_absolute_difference_as_percent_of_the_mean_size": 8.3, "mean_absolute_difference_in_changes_between_members_as_percent_of_their_mean_size": 23.1}}}, {"quantity": "the classical barrier to capturing an electron, in eV, where the level is in the gap and the curves give one under 2.5", "methods_and_checks": ["DFT, in supercells of 120 to 224 sites, with the screened hybrid HSE06, r²SCAN with 1/ε∞ of exact exchange (DD-r²SCAN), the middle-range hybrid HISS and plain r²SCAN. Each has its own band edges and its own curves, along the line between the two charges' minima. A small v is a vacancy. These missed their lab check: half of 16 in HSE06 were 0.12 to 2.3 eV where the measured activation energy is under 0.09, so a high one doesn't show that the real capture is slow."], "members": [{"member": "Ta_Ga in zinc-blende GaP", "note": "Its own record has further notes. DD-r²SCAN's rests on an extended curve.", "HSE06": 0.0, "DD-r²SCAN": 0.01, "HISS": 0.02, "r²SCAN": 0.01}, {"member": "Ta_Al in wurtzite AlN", "note": "Its own record has further notes. DD-r²SCAN's and HISS's rest on an extended curve.", "HSE06": 0.08, "DD-r²SCAN": 0.0, "HISS": 0.01}, {"member": "Ta_Hf in Hf₀.₅Zr₀.₅O₂ in hafnia's polar orthorhombic form, with Hf and Zr in alternate (001) planes", "note": "DD-r²SCAN's and r²SCAN's rest on an extended curve.", "HSE06": 0.01, "DD-r²SCAN": 0.01, "HISS": 0.01, "r²SCAN": 0.05}, {"member": "Ta_Hf in monoclinic HfO₂", "note": "DD-r²SCAN's rests on an extended curve.", "HSE06": 0.02, "DD-r²SCAN": 0.01, "HISS": 0.01, "r²SCAN": 0.06}, {"member": "Ta_Si in β-Si₃N₄", "note": "Its own record has further notes.", "r²SCAN": 0.05}, {"member": "Ta_Hf in polar orthorhombic HfO₂", "note": "HSE06's rests on an extended curve.", "HSE06": 0.01, "DD-r²SCAN": 0.09, "HISS": 0.02, "r²SCAN": 0.0}, {"member": "Ta_Al in α-Al₂O₃", "HSE06": 0.02, "r²SCAN": 0.0}]}]}